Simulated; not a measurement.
{"formula": "Tl2NiAs2O6", "space_group": "P-1", "property": "effective masses", "method": {"name": "r²SCAN+U+rVV10 without spin–orbit coupling or phonons, as the bare bands' conductivity masses, averaged over each edge's carriers at 300 K", "program": "The DFT code and BoltzTraP2 26.3.1"}, "notes": ["A carrier's mass is the harmonic mean over directions.", "The distance to the next band is the least at one k-point, among the states within 0.1 eV of the edge.", "The moments are held in their order, which a real crystal may have lost at 300 K. Another order, even of nearly the same energy, can halve or double a heavy mass.", "Values are capped at 50 mₑ. A heavier mass is only rough, and the interpolation's noise can make it far too light.", "These masses can depend strongly on the U, and with the same U two codes differed by a quarter in one of our tests. Real carriers in such a crystal may hop as small polarons, which are left out.", "The remaining notes are on the crystal's structure and ground state.", "In our tests on oxides of divalent Mn or Ni, the gap in r²SCAN with a U was mostly too narrow, by up to 1.8 eV.", "r²SCAN+U+rVV10 can choose the wrong magnetic order, or give one to a crystal that really has none.", "With a U, an order of the d orbitals can distort a crystal far more than it really does."], "caution": "Some of these results are doubtful; see the notes after them.", "values": {"electron_mass_mₑ": "over 50", "electron_masses_by_direction_mₑ": {"at 19° from a": "over 50", "at 14° from [1−11]": "over 50", "at 20° from the normal to the ab plane": "over 50"}, "electron_density_of_states_mass_mₑ": 19, "effective_density_of_conduction_states_at_300_K_per_cm3": 2.1e+21, "distance_to_the_next_conduction_band_of_its_spin_eV": 0.54, "hole_mass_mₑ": 2.5, "hole_masses_by_direction_mₑ": {"at 22° from [1−10]": 1.3, "at 23° from [10−1]": 3.7, "at 17° from [101]": 6.7}, "hole_density_of_states_mass_mₑ": 5.1, "effective_density_of_valence_states_at_300_K_per_cm3": 2.9e+20, "distance_to_the_next_valence_band_of_its_spin_eV": 0.13}, "structure": {"cell": {"a": 5.131, "b": 6.192, "c": 6.551, "alpha": 111.45, "beta": 107.33, "gamma": 92.65}, "sites": [["Tl", "2i", 0.2094, 0.6976, 0.4508], ["Ni", "1a", 0, 0, 0], ["As", "2i", 0.4894, 0.2865, 0.94], ["O", "2i", 0.1685, 0.734, 0.0121], ["O", "2i", 0.2965, 0.1541, 0.6563], ["O", "2i", 0.3704, 0.202, 0.1185]], "relaxed_in": "r²SCAN+U+rVV10 (U = 2.4 eV on Ni)", "starting_structure": "a calculated one from the Alexandria database"}, "ground_state": {"method": "r²SCAN+U+rVV10", "program": "dft", "energy_above_hull_meV_per_atom": 168, "magnetic_order": "antiferromagnetic"}, "notes_on_the_results": {"notes": ["Electrons: 63 mₑ at 19° from a, 96 at 14° from [1−11] and 220 at 20° from the normal to the ab plane, with a harmonic mean of 98. Their density-of-states mass, with all bands and valleys, is 19.2 mₑ. At the edge's own wavevector, the next band of its spin lies 0.75 eV higher. Among the states within 0.1 eV of the edge, that vertical distance falls to about 0.54 eV.", "The magnetic cell is twice as large as the crystal's primitive cell. That folds the bands, so the next band can be the same one, brought from another wavevector.", "The remaining notes are on the crystal's structure and ground state.", "The crystal's relaxation began in space group C2/m with 11 atoms in the primitive cell, and didn't keep that symmetry."], "on_the_method": {"known_error": "We have no test on magnets or on bands as narrow as its electrons', whose masses depend strongly on the functional and the U, and whose real carriers often hop as small polarons."}}, "run_times": {"this_property": ["r²SCAN+U+rVV10 single point with band energies, 6 runs (22 atoms, 120 k-points, spin-polarised): from 12 s (bands at 1 k-point) to 83 s (bands at 320 k-points) on 16 vCPUs, summing to 4.7 min.", "BoltzTraP2, band interpolation and Boltzmann transport (22 atoms, 6 bands, 600 irreducible k-points): 6 s on 4 vCPUs (AMD EPYC).", "Together these used 76 vCPU-minutes."]}}